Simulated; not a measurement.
{"material": "Fddd TiGe₂(010) on P4₂/mnm CrO₂(101)", "family": "joints between two conductors", "design": {"substrate": "CrO2", "film": "TiGe2", "fit": 1}, "method": "One abrupt interface between two stoichiometric slabs in vacuum, at 0 K, with the film strained to the substrate. Indices are on the axes of each space group's standard setting. Each crystal was relaxed beforehand in r²SCAN+rVV10 in VASP. The learned potential PET-MAD ranked its faces and endings, and with D3 chose the arrangement, and but for magnetic metals and some other magnets set the film's thinning and inner displacements and each slab's far face, which DFT holds as they are. r²SCAN+rVV10 in our DFT code (PAW, 480 eV, dipole correction) relaxed up to 6 Å on each side of the interface, and the same atoms of each slab alone, for up to three pairs of endings. The values are those of the pair with the highest work of separation less the cost of its two cuts, which is the potential's less what the bare slabs gain in DFT.", "check_against_measurements": {"summary": "The works were compared with published values for 30 pairs. The 6 pairs of solid elements, whose values rest on estimated surface energies, were 0.27 J/m² off (root mean square), but the 24 of a metal on a carbide, nitride or boride, mostly measured as liquid drops and then raised by 28% (the median by which the solid metals' calculated surface energies exceed their liquids' measured surface tensions), were 1.3 J/m² too high on average, and their differences hardly beat predicting none (1.15 against 1.26 J/m²). The work functions of 41 faces, nearly all of elements, were 0.31 eV off, and 0.11 eV too low on average. Works between other compounds, and the distance, are unchecked. About a fifth of the library was added after this comparison: most of its magnets, ordered alloys and semimetals, every crystal of over 24 atoms, and those with Pr, Nd or a noble gas.", "properties": {"work of separation": {"bar": "missed, with an error in a change of 1.18 J/m², against a bar of 0.45 and 1.44 for predicting no change", "least_change_taken_as_resolved": "1.45 J/m²"}, "contact potential": {"bar": "missed, with an error in a change of 0.41 eV, against a bar of 0.30 and 0.82 for predicting no change", "least_change_taken_as_resolved": "0.45 eV"}}}, "warnings": ["r²SCAN often makes a magnetic metal's moments too large, as it may CrO₂'s.", "Nothing tests how far the two crystals would react in time, or whether this interface could be grown. Other faces, endings or oxygen contents can give very different values."], "substrate": {"formula": "CrO2", "space_group": "P4_2/mnm", "lattice_lengths_A": [4.406, 4.406, 2.914], "face": "(101)", "cells_in_the_ending": 1, "outer_planes_before_relaxing": "O₂, Cr₂ at 0.7 Å, O₂ at 1.5 Å, O₂ at 2.4 Å", "on_the_relaxed_bare_face": "each element's outermost atom lies at a depth of 0.0 Å for O and 0.8 Å for Cr", "bare_work_function_eV": 5.98}, "film": {"formula": "TiGe2", "space_group": "Fddd", "lattice_lengths_A": [5.016, 8.589, 8.74], "face": "(010)", "cells_in_the_ending": 1, "outer_planes_before_relaxing": "Ge, Ti at 0.7 Å, Ge at 1.4 Å, Ge at 2.1 Å", "on_the_relaxed_bare_face": "each element's outermost atom lies at a depth of 0.0 Å for Ge and 0.7 Å for Ti", "note": "The lattice lengths are the unstrained crystal's, and the bare levels the strained film's.", "bare_work_function_eV": 4.59}, "fit": "2 cells of TiGe₂(010) on 2 of CrO₂(101), with [101] along [10-1], in 46.6 Å² and 96 atoms; the film is strained by +4.9% and +1.3% in the plane and −1.2% along its normal", "values": {"work_of_separation_J_per_m2": 2.58, "shortest_distance_across_A": 1.81, "contact_potential_eV": -1.39}, "standard_errors": {}, "definitions": {"work_of_separation_J_per_m2": "The energy to part the interface into two relaxed slabs, with the film still strained.", "shortest_distance_across_A": "The shortest distance between an atom of the substrate and one of the film.", "contact_potential_eV": "The film's work function less the substrate's, on the bare faces that join."}, "search": ["the learned potential PET-MAD, with D3's dispersion, relaxed 32 placings, and has a work of separation of 2.16 J/m² for this one", "CrO₂ ends, before relaxing and in one cell of its face, in O₂, Cr₂ at 0.7 Å, O₂ at 1.5 Å, O₂ at 2.4 Å", "TiGe₂ ends, before relaxing and in one cell of its face, in Ge, Ti at 0.7 Å, Ge at 1.4 Å, Ge at 2.1 Å", "the potential has no spin, and was given V in place of Cr", "in the search, magnetic CrO₂ kept its bulk's structure throughout"], "other_endings": [], "bonding": "shortest distance across 1.81 Å (Ti–O, the film's atom first); contacts within 1.17 times their covalent radii and 0.7 Å of both atoms' shortest: Ti–O 4.3 per nm² at 1.81–1.82 Å, Ge–O 4.3 per nm² at 1.84 Å", "magnetism": ["bulk CrO₂ is ferromagnetic, with 2.3 µB on Cr and 2.0 µB for each formula unit, which came lowest from 7 collinear starts in VASP's r²SCAN before it was relaxed, by 91 meV for each magnetic atom; longer and non-collinear orders weren't tried, and the real crystal's may differ", "in our DFT code's spheres, which differ from VASP's, its magnetic atoms nearest the interface have 2.0 to 2.1 µB on Cr, against 1.7 µB on Cr at the bare face; inside the slab they have 1.9 µB on Cr", "with spins started as in the bulk, the joined cell has 42.9 µB, and its parts 40.0"], "moments_of_the_structures_atoms_bohr_magnetons": [-0.28, -0.28, 1.92, 1.92, -0.08, -0.08, -0.12, -0.12, 1.85, 1.85, -0.11, -0.11, -0.1, -0.1, 1.86, 1.86, -0.1, -0.11, -0.1, -0.09, 1.89, 1.91, -0.09, -0.09, -0.05, -0.04, 1.97, 2.06, -0.01, -0.03, -0.28, -0.28, 1.92, 1.92, -0.08, -0.08, -0.12, -0.12, 1.85, 1.85, -0.11, -0.11, -0.1, -0.1, 1.86, 1.87, -0.1, -0.1, -0.1, -0.1, 1.91, 1.91, -0.08, -0.09, -0.06, -0.03, 2.0, 2.1, -0.02, -0.01, -0.0, -0.01, -0.0, 0.0, -0.01, -0.0, 0.0, 0.0, -0.0, -0.0, -0.01, 0.0, 0.0, -0.03, -0.0, 0.0, 0.06, -0.0, -0.0, -0.01, -0.0, 0.0, -0.01, -0.0, 0.0, 0.0, -0.0, -0.0, -0.01, 0.0, 0.0, -0.06, -0.0, 0.0, 0.05, -0.01], "structure": {"cell_A": [[0.0, 5.283, 0.0], [-8.813, 0.0, 0.0], [0.0, 0.0, 38.4]], "symbols": "O O Cr Cr O O O O Cr Cr O O O O Cr Cr O O O O Cr Cr O O O O Cr Cr O O O O Cr Cr O O O O Cr Cr O O O O Cr Cr O O O O Cr Cr O O O O Cr Cr O O Ge Ti Ge Ge Ti Ge Ge Ti Ge Ge Ti Ge Ge Ti Ge Ge Ti Ge Ge Ti Ge Ge Ti Ge Ge Ti Ge Ge Ti Ge Ge Ti Ge Ge Ti Ge", "substrate_atoms": 60, "positions_from_the_learned_potential_A": [[-3.07, 0.04, 7.19], [-3.54, 2.68, 7.19], [-4.41, 1.15, 7.92], [-2.2, 3.79, 7.92], [-1.33, 2.26, 8.66], [-0.87, 4.9, 8.66], [-3.07, 3.71, 9.62], [-3.54, 1.07, 9.62], [-4.41, 4.82, 10.35], [-2.2, 2.18, 10.35], [-1.33, 0.65, 11.09], [-0.87, 3.29, 11.09], [-3.07, 2.1, 12.05], [-3.54, 4.74, 12.05], [-4.41, 3.22, 12.79], [-2.2, 0.57, 12.79], [-1.33, 4.33, 13.52], [-0.87, 1.69, 13.52], [-3.07, 0.5, 14.48], [-3.54, 3.14, 14.48], [-4.41, 1.61, 15.22], [-2.2, 4.25, 15.22], [-1.33, 2.72, 15.95], [-0.87, 0.08, 15.95], [-3.07, 4.17, 16.91], [-3.54, 1.53, 16.91], [-4.41, 0.0, 17.65], [-2.2, 2.64, 17.65], [-1.33, 1.11, 18.38], [-0.87, 3.75, 18.38], [-7.48, 0.04, 7.19], [-7.94, 2.68, 7.19], [0.0, 1.15, 7.92], [-6.61, 3.79, 7.92], [-5.74, 2.26, 8.66], [-5.28, 4.9, 8.66], [-7.48, 3.71, 9.62], [-7.94, 1.07, 9.62], [0.0, 4.82, 10.35], [-6.61, 2.18, 10.35], [-5.74, 0.65, 11.09], [-5.28, 3.29, 11.09], [-7.48, 2.1, 12.05], [-7.94, 4.74, 12.05], [0.0, 3.22, 12.79], [-6.61, 0.57, 12.79], [-5.74, 4.33, 13.52], [-5.28, 1.69, 13.52], [-7.48, 0.5, 14.48], [-7.94, 3.14, 14.48], [0.0, 1.61, 15.22], [-6.61, 4.25, 15.22], [-5.74, 2.72, 15.95], [-5.28, 0.08, 15.95], [-7.48, 4.17, 16.91], [-7.94, 1.53, 16.91], [0.0, 0.0, 17.65], [-6.61, 2.64, 17.65], [-5.74, 1.11, 18.38], [-5.28, 3.75, 18.38], [-0.09, 3.88, 31.21], [-4.53, 3.89, 30.57], [-6.72, 5.23, 30.05], [-6.73, 2.58, 29.54], [-0.13, 3.9, 28.52], [-4.53, 3.9, 27.86], [-6.73, 5.22, 27.26], [-6.74, 2.58, 26.59], [-0.12, 3.9, 25.8], [-4.53, 3.9, 25.1], [-6.73, 5.22, 24.35], [-6.71, 2.57, 23.71], [-0.08, 3.89, 23.05], [-4.54, 3.87, 22.29], [-2.24, 2.68, 21.65], [-6.68, 2.75, 20.91], [-0.15, 3.83, 20.19], [-3.87, 3.7, 19.68], [-4.5, 1.24, 31.21], [-0.12, 1.25, 30.57], [-2.32, 2.58, 30.05], [-2.33, 5.22, 29.54], [-4.53, 1.26, 28.52], [-0.12, 1.25, 27.86], [-2.33, 2.57, 27.26], [-2.33, 5.22, 26.59], [-4.53, 1.26, 25.8], [-0.12, 1.26, 25.1], [-2.33, 2.58, 24.39], [-2.33, 5.21, 23.72], [-4.52, 1.25, 22.99], [-0.12, 1.25, 22.37], [-6.7, 0.01, 21.54], [-2.27, 0.1, 21.03], [-4.64, 1.13, 20.12], [-8.67, 1.16, 19.79]], "relaxed_positions_A": [[-3.07, 0.04, 7.19], [-3.54, 2.68, 7.19], [-4.41, 1.15, 7.92], [-2.2, 3.79, 7.92], [-1.33, 2.26, 8.66], [-0.87, 4.9, 8.66], [-3.07, 3.71, 9.62], [-3.54, 1.07, 9.62], [-4.41, 4.82, 10.35], [-2.2, 2.18, 10.35], [-1.33, 0.65, 11.09], [-0.87, 3.29, 11.09], [-3.07, 2.1, 12.05], [-3.54, 4.74, 12.05], [-4.41, 3.22, 12.79], [-2.2, 0.57, 12.79], [-1.33, 4.33, 13.52], [-0.87, 1.69, 13.54], [-3.07, 0.48, 14.48], [-3.53, 3.13, 14.48], [-4.39, 1.6, 15.18], [-2.2, 4.23, 15.2], [-1.3, 2.73, 15.98], [-0.89, 0.08, 15.96], [-3.06, 4.16, 16.94], [-3.54, 1.51, 16.9], [-4.41, -0.04, 17.5], [-2.2, 2.57, 17.59], [-1.41, 1.05, 18.44], [-0.86, 3.67, 18.55], [-7.48, 0.04, 7.19], [-7.94, 2.68, 7.19], [0.0, 1.15, 7.92], [-6.61, 3.79, 7.92], [-5.74, 2.26, 8.66], [-5.28, 4.9, 8.66], [-7.48, 3.71, 9.62], [-7.94, 1.07, 9.62], [0.0, 4.82, 10.35], [-6.61, 2.18, 10.35], [-5.74, 0.65, 11.09], [-5.28, 3.29, 11.09], [-7.48, 2.1, 12.05], [-7.94, 4.74, 12.05], [0.0, 3.22, 12.79], [-6.61, 0.57, 12.79], [-5.74, 4.33, 13.53], [-5.28, 1.69, 13.52], [-7.48, 0.49, 14.48], [-7.94, 3.12, 14.48], [0.02, 1.59, 15.22], [-6.63, 4.23, 15.19], [-5.72, 2.73, 15.95], [-5.31, 0.1, 15.95], [-7.48, 4.09, 16.95], [-7.92, 1.45, 16.96], [-0.01, -0.12, 17.55], [-6.56, 2.56, 17.57], [-5.57, 1.14, 18.6], [-5.35, 3.83, 18.46], [-0.62, 3.57, 31.45], [-5.06, 3.58, 30.81], [-7.26, 4.92, 30.29], [-7.27, 2.28, 29.78], [-0.66, 3.59, 28.76], [-5.06, 3.59, 28.1], [-7.27, 4.91, 27.5], [-7.27, 2.27, 26.83], [-0.66, 3.59, 26.04], [-5.06, 3.59, 25.34], [-7.27, 4.91, 24.58], [-7.25, 2.27, 23.87], [-0.62, 3.58, 23.24], [-5.05, 3.55, 22.46], [-2.79, 2.3, 21.87], [-7.19, 2.47, 21.01], [-0.68, 3.64, 20.35], [-4.12, 3.22, 19.68], [-5.03, 0.93, 31.45], [-0.65, 0.94, 30.81], [-2.85, 2.28, 30.29], [-2.86, 4.92, 29.78], [-5.07, 0.95, 28.76], [-0.65, 0.95, 28.1], [-2.86, 2.27, 27.5], [-2.86, 4.91, 26.83], [-5.06, 0.95, 26.04], [-0.66, 0.95, 25.34], [-2.86, 2.24, 24.62], [-2.87, 4.88, 23.91], [-5.04, 0.93, 23.24], [-0.68, 0.92, 22.51], [-7.22, -0.31, 21.74], [-2.93, -0.27, 21.04], [-5.2, 0.92, 20.36], [-9.07, 0.97, 19.88]], "largest_force_eV_per_A": 0.066}, "run_times": ["structure search with the learned potential PET-MAD and D3 (96 atoms): 153 s on 16 vCPUs (AMD EPYC).", "r²SCAN+rVV10 relaxation of a slab in our DFT code, 4 runs (36 to 96 atoms): 61 to 1,729 s each on 16 vCPUs (AMD EPYC, Intel Xeon).", "r²SCAN+rVV10 single point of a slab in our DFT code, 3 runs (36 to 96 atoms): 28 to 440 s each on 16 vCPUs (AMD EPYC)."]}